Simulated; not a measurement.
{"formula": "NiSe2", "space_group": "Pnnm", "property": "electronic permittivity and Born charges", "method": {"name": "HSE06 perturbation theory, with the ions held, on the structure from r²SCAN, in its magnetic order and averaged over that order's domains", "program": "dft", "known_error": "In our tests of HSE06 on 15 magnetic insulators, beside four in which it gave no value or didn't finish, the electronic permittivity was typically 6% from the measured one, and no crystal's mean error was much over 10%, except in two compounds of Eu, whose values were 20 and 51% too high."}, "notes": ["The structure's stability wasn't tested in HSE06.", "The remaining notes are on the crystal's structure and ground state.", "r²SCAN's large moments can open a gap in a chalcogenide or pnictide of Fe, Co or Ni that is really a metal, as FeSe is, though a real gap may also be over twice as wide.", "r²SCAN can choose the wrong magnetic order, or give one to a crystal that really has none."], "caution": "Some of these results are doubtful; see the notes after them.", "values": {"electronic_permittivity": null, "refractive_index": null, "principal_refractive_indices": null, "birefringence": null, "reflectance_below_the_gap": null, "electronic_polarisability_Å3_per_formula_unit": null, "electronic_permittivity_tensor": null, "born_charges_e": null}, "structure": {"cell": {"a": 4.946, "b": 6.053, "c": 3.74}, "sites": [["Ni", "2a", 0, 0, 0], ["Se", "4g", 0.1948, 0.3817, 0]], "relaxed_in": "r²SCAN", "starting_structure": "a calculated one from the Materials Project"}, "ground_state": {"method": "r²SCAN", "program": "dft", "energy_above_hull_meV_per_atom": 0, "magnetic_order": "antiferromagnetic"}, "notes_on_the_results": {"notes": ["The numbers that follow are only as calculated, and are too unsure to count as results. The response to a field didn't converge with the k-points of our usual mesh, and a run on a finer one gave no result.", "Electronic permittivity ε∞, with the ions held: 12.17 along a, 10.40 along b and 9.59 along c, with a mean of 10.72. Well below the gap and above the vibrations, the mean gives a refractive index of 3.274, and the birefringence is 0.392.", "Born charges in e, as means over directions: Ni +1.31 (principal values +1.07, +1.38 and +1.49), Se −0.66 (principal values −1.25, −0.75 and +0.03).", "Where the gap without exact exchange is narrow or closed, as it is here, HSE06's electronic permittivity can be far off.", "The remaining notes are on the crystal's structure and ground state.", "A non-collinear magnetic order, of which none was calculated, is likely to be lower.", "In its magnetic order, a distortion strains the crystal by up to 0.4% and shifts atoms by up to 0.03 Å, which is averaged out in the structure that is given."]}, "run_times": {"this_property": ["HSE06 single point (24 atoms, 18 k-points, spin-polarised): 78 s on 16 vCPUs (AMD EPYC).", "HSE06 DFPT permittivity and Born charges with their ground state (24 atoms, 18 k-points, spin-polarised): 2.1 h on 32 vCPUs (AMD EPYC).", "PBEsol+U single point (24 atoms, 24 k-points, spin-polarised): 21 s on 4 vCPUs (AMD EPYC).", "PBEsol+U single point (24 atoms, 96 k-points, spin-polarised): 24 s on 16 vCPUs (AMD EPYC).", "PBEsol+U single point with band energies, 5 runs (24 atoms, 96 k-points, spin-polarised): from 26 s (bands at 15 k-points) to 59 s (bands at 111 k-points) on 16 vCPUs (AMD EPYC), summing to 3.1 min.", "HSE06 DFPT permittivity and Born charges with their ground state, unfinished (24 atoms, 80 k-points, spin-polarised): 14 h on 32 vCPUs (AMD EPYC).", "Together these used 526 vCPU-hours."]}}